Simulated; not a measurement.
{"property": "core-level binding energies and their shifts (XPS)", "surface": "α-cristobalite SiO₂(101) with 2.4 OSiMe₃ and 2.4 OH per nm²", "species": "NH3 (ammonia), adsorbed whole. No atom of it is within bonding distance of the surface. It donates 1 hydrogen bond and accepts 1 hydrogen bond.", "structure_from": "r²SCAN+rVV10 in our DFT code relaxed it, after a search with a learned potential. It's the lowest structure found in which the adsorbate stays whole, and its reactions, which may lead lower, weren't searched for. In that functional it lies at -0.77 eV from the clean slab and the free adsorbate.", "series": ["Core levels after adsorption of the hydrides of C, N, O and F on α-cristobalite SiO₂(101) with 2.4 OSiMe₃ and 2.4 OH per nm², changing the element", "Core levels after adsorption of the hydrides of group 15 on α-cristobalite SiO₂(101) with 2.4 OSiMe₃ and 2.4 OH per nm², changing the element", "Core levels after adsorption of ammonia and the methylamines on α-cristobalite SiO₂(101) with 2.4 OSiMe₃ and 2.4 OH per nm², changing the number of methyl groups", "Core levels after adsorption of ammonia and the primary amines, RNH2, on α-cristobalite SiO₂(101) with 2.4 OSiMe₃ and 2.4 OH per nm², changing the group R", "Core levels after adsorption of NHx on α-cristobalite SiO₂(101) with 2.4 OSiMe₃ and 2.4 OH per nm², changing the number of H", "Core levels after adsorption of NH3 on the metals, nitrides and oxides that meet in selective deposition, changing the surface", "Core levels after adsorption of NH3 on α-cristobalite SiO₂(101), changing how the surface is ended"], "slab": "The slab was cut from the bulk crystal, with two sheets of tetrahedra. Its lowest layers are held at the bulk's places, and their cut bonds are capped with H. Its top was annealed with the learned potential PET-MAD-S 1.6, and r²SCAN+rVV10 then chose among several forms. SiMe₃ took the place of H in half of the silanols. Here its cell has 64 O, 36 Si, 51 H, 12 C and N in all, on 1.63 nm², which makes 0.61 of the added species per nm². The groups are crowded, and this is one of several ways to place them.", "definition": "A binding energy is the energy that takes one electron out of that atom's core shell, with the other electrons relaxed and the nuclei held, as in the main line of an X-ray photoelectron spectrum (XPS). It counts from the clean face's vacuum level, with the substrate's own lines held where they are on the clean face, as spectra are aligned in practice. A measured spectrum counts from the sample's Fermi level, and so lies several eV lower, so it's the distances between the lines here, the substrate's included, that compare with one. A shift is this line less the other, so that a positive one is a higher binding energy. Its initial-state part is the change in the depth of the shell's Kohn–Sham level without a hole, and its final-state part is the rest, which is negative where the hole is better screened. Satellites, multiplets and vibrations are left out.", "method": "Plane-wave PAW DFT in VASP 6.6.1, in r²SCAN, HSE06 and PBEsol, all on that one structure, with a cutoff of 450 eV, real-space projectors, Gaussian smearing of 0.05 eV, the Γ point, and the Coulomb kernel cut off across the vacuum. The PAW files are O, Si_GW, H, C and N_GW. Each energy is the difference of two self-consistent total energies, with and without the hole (ΔSCF). The hole is spherical and has no spin, and the rest of the core is frozen. The runs have no spin. The electron leaves the slab. Our own classical correction turns the thin slab, with a hole in every cell, into a thick solid with one hole. It treats the hole as a charge in a layered dielectric (after Komsa and Pasquarello, Phys. Rev. Lett. 110, 095505, 2013), whose permittivity is the slab's own answer to a field in r²SCAN. With a hole the bands' fillings are held, with few or no empty bands, so VASP's warnings of too few bands and of their order are expected. The energy is minimised until a step gains under 3 meV, or for at most 16 steps (twice, if those still gain over 30), in PBEsol from the ground state's orbitals, and then in each other functional from the last one's. That aims at the state which grows out of the ground state, though where the hole pulls an empty level down, electrons can drift into it. Charges are Bader's, from critic2, and count the hole's own. They're only a rough guide to a shift, since a hole makes its atom's basin swell, and the border between two atoms of one element moves easily. So a species' gain of Bader electrons overstates what the hole draws from the slab, most of all where its atom is bonded to the surface. A bond here is a distance within about 0.4 Å of the sum of two covalent radii.", "scale": "The calculation gives only differences, so each functional is made to match one measured line of each element, which no shift depends on: N 1s at 405.52 eV in NH3 gas (as given by Jana and Herbert, 2023); O 1s at 539.9 eV in H2O gas (as given by Ozaki et al., 2016); Si 2p3/2 at 107.1 eV in SiH4 gas (our estimate from the 107.3 eV that Ozaki et al., 2016 give for Si 2p, which we take for the doublet's centre).", "known_errors": "Our lab check was on OH, water and small molecules on oxides, half of them on TiO₂. r²SCAN missed 14 measured shifts between two lines of one element in one sample by 0.30 eV on average, or 11% of their mean size (HSE06 by 0.31 eV and PBEsol by 0.29 eV), and by 1.1 at most, and had the right sign in 14 of the 14 of 0.2 eV or more. It missed 4 distances between lines of unlike elements by 0.34 eV on average, or 0.16% (HSE06 by 0.26 eV and PBEsol by 0.53 eV), and by 0.5 at most. That met our own marks. It had no case like this one, with such a species on this sort of substrate, so these values' errors may be larger. On the molecules by which we chose the PAW files, r²SCAN's shifts differed on average from those of all-electron PySCF, whose whole core relaxes, by 0.04 eV for N (1%; 8 molecules; 0.02 eV in the final-state part alone), 0.03 eV for O (2%; 8 molecules; 0.05 eV in the final-state part alone) and 0.18 eV for Si (7%; 6 molecules; 0.11 eV in the final-state part alone). In tests on a few insulators and semiconductors, a line moved by 0.03 eV on average and 0.16 at most with the holes twice as far apart, at the same coverage (21 holes, in PBEsol); by 0.03 eV on average and 0.10 at most with a thicker slab (9 holes, in PBEsol); by 0.01 eV on average and 0.08 at most with a finer k-mesh (15 holes, in PBEsol); by 0.03 eV on average and 0.13 at most with a cutoff of 600 eV and exact projectors (9 holes, in r²SCAN). Between our thin slabs of one compound, the distance of the substrate's own lines from each other varies by up to about 0.4 eV (0.7 in SrTiO₃). No shift of a surface species from a free molecule was checked against measurements, and such a one also has the error of the face's vacuum level. The lines are for this coverage, and include the field of the species in the other cells. In three PBEsol tests outside metals, a quarter of the coverage moved a line by 0.14 to 0.37 eV, or 14 to 27% of the species' change to the vacuum level. A line also depends on its structure: bonds 0.02 Å shorter moved one molecule's Hf 4f by 0.22 eV.", "substrate": {"about": "Its own lines are of a hole on one atom near the clean slab's middle, which is only 7 Å under its outermost atoms, moved by their initial-state shifts to the mean of that element's atoms there.", "binding_energy_eV": {"Si 2p3/2": {"r²SCAN": 107.84, "HSE06": 107.87, "PBEsol": 107.58}, "O 1s": {"r²SCAN": 537.27, "HSE06": 537.23, "PBEsol": 537.22}}, "electronic_permittivity_in_the_slab's_middle_in_r²SCAN": 2.2, "change_of_the_vacuum_level_from_the_clean_face's_in_r²SCAN_eV": -0.23}, "lines": [{"line": "N 1s", "atom": "N1", "which_is": "N in NH3 (which has no bond to the surface), bonded to 3 H", "atoms_like_it_with_itself": 1, "bond_lengths_ang": {"H": [1.01, 1.01, 1.02]}, "hydrogen_bonds": ["accepted from O, 1.63 Å from the H", "donated to O, 2.16 Å from the H"], "height_over_the_clean_face's_outermost_heavy_atom_ang": -1.9, "binding_energy_eV": {"r²SCAN": 404.46, "HSE06": 404.47, "PBEsol": 404.39}, "shifts": [{"from": "free NH3's N bonded to 3 H", "eV": {"r²SCAN": -1.06, "HSE06": -1.05, "PBEsol": -1.13}, "initial-state_part_in_r²SCAN_eV": 0.46, "final-state_part_in_r²SCAN_eV": -1.52}], "in_r²SCAN": {"bader_charge_without_and_with_the_hole_e": [-1.27, -1.3], "species'_gain_of_bader_electrons_with_the_hole": 0.16, "correction_for_the_hole's_images_already_included_eV": 2.14}}], "agreement_of_the_functionals": {"shifts_whose_sign_they_agree_on": 1, "shifts_whose_sign_they_disagree_on": 0, "their_mean_span": "0.08 eV, or 8% of the shifts' mean size"}, "structure": {"about": "In Å, with z along the outward normal. The atoms with lines are numbered, and the rest of the species and the slab's nearest atoms follow.", "cell_ang": [[12.857, 0.0, 0.0], [-2.052, 12.692, 0.0], [0.0, 0.0, 23.0]], "atoms": ["N1 0.00 0.00 0.00", "H -0.98 0.07 -0.25", "H 0.05 -0.23 0.98", "H 0.39 0.93 -0.12", "H 0.96 -0.96 -0.90", "O 1.68 2.53 -0.81", "O -2.06 1.79 -1.47", "H 2.77 0.37 -0.06", "H 2.54 -0.29 1.56", "H 0.31 2.65 1.84", "O 1.67 -1.53 -1.36", "O -1.26 -0.22 -2.88", "H -3.47 -0.87 -0.72", "H -1.27 -2.57 0.44", "H -1.95 -2.15 2.02", "H 1.85 1.91 2.30", "C 1.38 2.84 1.99", "Si -2.08 1.16 -2.97", "C 3.28 0.12 0.87", "H -2.41 2.68 -1.34", "Si 2.16 3.53 0.45", "Si 1.85 2.84 -2.38", "C -1.97 -2.89 1.21", "H -4.08 -0.56 0.91", "C -4.16 -1.23 0.05", "O 1.96 1.51 -3.29", "H 3.68 1.03 1.31"]}, "run_times": ["the ground state of a slab in VASP, in PBEsol and then r²SCAN and then HSE06, with its answer to a field (164 atoms): 2,779 s on 16 vCPUs (Intel Xeon).", "a core hole of a slab in VASP, in PBEsol and then r²SCAN and then HSE06 (164 atoms): 825 s on 16 vCPUs (AMD EPYC)."]}